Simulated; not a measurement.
{"formula": "Rh4PdIn5", "space_group": "P4/mmm", "property": "Bader charges", "method": {"name": "r²SCAN, with Bader's analysis of the density", "program": "our DFT code", "known_error": "In our tests on over 100 crystals, our DFT code's and VASP's mean charges of an element differed by 0.01 e in the median, and by about 0.3 e at most, in perchlorates, where our DFT code's match a calculation with all the electrons."}, "notes": ["A Bader charge is not an oxidation state: in a salt it's usually smaller, and in an alloy it also counts how the atoms share the space.", "Our own script averages the atoms' charges, and gives any maximum of the density on a bond between two like atoms of a non-metal or metalloid to those atoms.", "Electrons between the atoms, as in an electride, count as an atom's unless the density has a maximum there."], "structure": {"cell": {"a": 3.154, "c": 16.735}, "sites": [["Rh", "2g", 0, 0, 0.2039], ["Rh", "2g", 0, 0, 0.4016], ["Pd", "1a", 0, 0, 0], ["In", "1d", 0.5, 0.5, 0.5], ["In", "2h", 0.5, 0.5, 0.1039], ["In", "2h", 0.5, 0.5, 0.3024]], "relaxed_in": "r²SCAN", "starting_structure": "a calculated one from the Alexandria database"}, "values": {"mean_charges_e": {"Rh": -0.69, "Pd": -0.6, "In": 0.68}, "mean_basin_volumes_Å3": {"Rh": 18.1, "Pd": 18.3, "In": 15.2}}, "ground_state": {"method": "r²SCAN", "program": "our DFT code", "energy_above_hull_meV_per_atom": 2, "magnetic_order": "none"}, "run_times": {"this_property": ["Our DFT code, r²SCAN single point with Bader charges (10 atoms, 484 k-points): 21 s on 4 vCPUs (AMD EPYC)."]}}